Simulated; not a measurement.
{"formula": "CaY2Ir9", "space_group": "R-3m", "property": "plasma frequency and Fermi velocity", "method": {"name": "r²SCAN", "program": "The DFT code and BoltzTraP2 26.3.1", "known_error": "In our tests on 28 metals, its plasma frequencies missed the measured ones by 13% in the median and were mostly too high, most of all in the magnets Fe and FeSn, at 1.7 and 2.6 times the measured."}, "notes": ["BoltzTraP2 interpolated the bands from 728 irreducible k-points. The sums over the Fermi surface are at 300 K, without spin–orbit coupling. The plasma frequency is Drude's, unscreened. All electrons are taken to have one mean free path λ, which isn't calculated. Correlations that make electrons heavier are left out."], "structure": {"cell": {"a": 5.291, "c": 26.091}, "sites": [["Ca", "3a", 0, 0, 0], ["Y", "6c", 0, 0, 0.1381], ["Ir", "3b", 0, 0, 0.5], ["Ir", "6c", 0, 0, 0.3324], ["Ir", "18h", 0.1656, 0.8344, 0.4151]], "relaxed_in": "r²SCAN", "starting_structure": "a calculated one from the Alexandria database"}, "values": {"plasma_frequency_eV": 3.12, "rms_fermi_velocity_1e5_m_per_s": 2.78, "resistivity_times_mean_free_path_1e-16_ohm_m2": 15.3, "lowest_plasma_frequency_eV": 3.03, "highest_plasma_frequency_eV": 3.17, "resistivity_times_mean_free_path_along_best_axis_1e-16_ohm_m2": 15.0, "resistivity_times_mean_free_path_along_worst_axis_1e-16_ohm_m2": 16.2}, "ground_state": {"method": "r²SCAN", "program": "dft", "energy_above_hull_meV_per_atom": 34, "magnetic_order": "none"}, "notes_on_the_results": {"notes": ["The plasma frequency is 3.17 eV in the ab plane and 3.03 along c, with a root mean square of 3.12. On their own k-mesh, these sums have 0.85 states per eV and atom at the Fermi level.", "The resistivity times λ is 15.0 × 10⁻¹⁶ Ω m² in the ab plane and 16.2 along c, with a harmonic mean of 15.3."]}, "run_times": {"this_property": ["r²SCAN single point with band energies (12 atoms, 256 k-points, bands at 48 k-points): 35 s on 4 vCPUs (Intel Xeon).", "r²SCAN single point with band energies, 6 runs (12 atoms, 256 k-points): from 19 s (bands at 290 k-points) to 53 s (bands at 320 k-points) on 16 vCPUs (Intel Xeon), summing to 3.3 min.", "BoltzTraP2, band interpolation and Boltzmann transport, 4 runs (12 atoms, 10 bands): from 4 s (48 irreducible k-points) to 9 s (728 irreducible k-points) on 4 vCPUs (AMD EPYC), summing to 23 s.", "Together these used 56 vCPU-minutes."]}}